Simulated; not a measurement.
{"material": "amorphous SiO₂/largely crystalline HfO₂ with an oxide layer of 75% Ti and 25% Ho", "family": "dipole layers between amorphous silica and largely crystalline hafnia", "design": {"dopant": "Ho", "codopant": "Ti", "share": 75}, "added_cations_1e14_per_cm2": {"Ho": 1.81, "Ti": 5.44}, "method": "Learned potentials made this structure. NEP89 quenched the two films, and PET-MAD relaxed them, and then, with every mass set to 25 u, melted the middle of the stack at 5000 K, held it at 3200 K for 4.5 ps, cooled it to 1400 K in 9 ps and then to 100 K, and relaxed it. r²SCAN in our DFT code at 500 eV (PAW, Γ point, dipole correction) then relaxed it for up to 12 steps, towards 0.12 eV/Å. Atoms tagged 0 stayed where the potentials put them, and those tagged 2 moved as one body. The undoped stacks' and crystalline oxides' values were calculated beforehand in our DFT code, with the same PAW files. A threshold shift is the vacuum step of a blank, which is the same stack with a layer of HfO₂, less this stack's. The learned potential is poor for open 4f shells, so it melted Y in place of Ho, and only the DFT relaxation tells the two apart. There Ho is trivalent, with its 4f electrons held in the core, so their levels are left out of the gap.", "check_against_measurements": "This method missed its check: for six elements, differences between mean shifts were 0.32 V off, where 0.25 was allowed and predicting no change gives 0.44. That supports a large change's direction, and not its size. The other quantities are unchecked. No measured shift was compared for Ho. Measured with Ti alone, in other stacks: about +0.25 V for 1 nm of its oxide (Maeng et al., Applied Physics Letters 96, 082905, 2010).", "limits": "There is no silicon channel, gate metal or fixed charge, and the layer was put at the interface by hand. The potentials have no explicit long-range electrostatics. PET-MAD's energies favour large dipoles more than r²SCAN's do, so it probably exaggerates differences between layers. The slab's free faces can set its gap. The melt's height is fixed by an assumed volume for each oxide, which the added thickness mostly repeats.", "note": "This is one small glass. Its step scatters from glass to glass by 0.6 to 1.2 V, depending on the layer, so only the mean of many is a prediction. A state's shares are as our DFT code divides it among the atoms, and another division would give other shares.", "caution": "Some of these results are doubtful; see the notes after them.", "zero_of_the_shifts": "The blank only adds HfO₂ to HfO₂, which should shift nothing, yet its vacuum step lies 0.26 ± 0.05 V from that of the stack with no layer, for an unknown cause. So the zero of these shifts is unsure by about that much, and those from the blank were mostly more negative than the measured ones. This layer's mean shift is negative from the blank and positive from the stack with no layer, so the calculation doesn't show which way it moves a threshold.", "threshold_shift_of_all_cells_V": {"mean": -0.212, "standard_error": 0.063, "cells": 127, "mean_from_the_stack_with_no_layer": 0.057}, "r2SCAN": {"vacuum_step_hafnia_less_silica_eV": -1.411, "slab_gap_eV": 3.406, "highest_filled_state_shares": {"O": 0.93, "Si": 0.0, "Hf": 0.05, "Ti": 0.01, "Ho": 0.0}, "lowest_empty_state_shares": {"O": 0.2, "Si": 0.0, "Hf": 0.03, "Ti": 0.76, "Ho": 0.01}, "threshold_shift_V": -0.25, "largest_force_left_eV_per_angstrom": 0.09, "dopants": {"Ho": {"effective_coordination_number": 5.16, "oxygen_bond_angstrom": 2.243, "share_of_its_oxygens_on_Si": 0.0, "share_of_its_oxygens_on_Hf": 0.6}, "Ti": {"effective_coordination_number": 4.26, "oxygen_bond_angstrom": 1.865, "share_of_its_oxygens_on_Si": 0.21, "share_of_its_oxygens_on_Hf": 0.54}}, "Si_O_Si_bridges": 45, "oxygens_on_one_Si": 6, "O_O_bonds": 0}, "structure_from_the_learned_potentials": {"cell_angstrom": [10.5, 10.5, 29.0], "elements": "O O O O O O Si O O O O Si O Si O O O O O O Si Si O O O Si O O Si Si O O Si O O O Si Si O O O Si O Si O Si O O O O O Si Si Si O O Si Si O Si O Si O Si O O O Si O O O Si O Hf Hf O O Hf O Hf Hf O O Hf O O Hf O O O O O Hf Hf Hf O O O O O O Hf O Hf O O O Hf O Hf O Hf Hf Hf O O Hf O O O O O O Hf O O O O O O O O Hf O O O Hf Hf O O Hf Hf O O O O Ti O Ti O Ti O O O O Ti Ho O Ti O Ti O O O O Ho O", "tags": "01110010100100101010101110010100001011001011010001100111001001001101110112221122112222222111111122212222122211122111112121111222112112212122211111111111111111111111111", "positions_angstrom": [[5.513, 0.102, 5.54], [9.753, 0.563, 9.807], [9.156, 6.552, 9.726], [6.481, 7.03, 10.13], [1.048, 9.253, 6.303], [4.401, 6.578, 8.428], [4.311, 3.283, 9.605], [0.268, 1.223, 5.498], [5.964, 2.035, 12.288], [9.171, 1.807, 7.485], [7.974, 6.078, 5.37], [4.709, 2.153, 13.332], [6.774, 4.021, 6.349], [9.333, 6.546, 8.112], [8.081, 0.61, 11.85], [2.059, 8.61, 8.617], [10.099, 9.717, 12.215], [5.366, 3.629, 8.43], [8.359, 8.89, 10.433], [2.837, 3.448, 8.99], [5.206, 7.632, 9.343], [8.251, 4.642, 6.149], [4.546, 4.375, 10.76], [8.04, 6.822, 12.159], [5.82, 5.452, 12.666], [6.03, 10.327, 8.554], [4.247, 4.987, 6.386], [6.301, 0.287, 10.073], [10.263, 1.562, 8.637], [2.559, 8.722, 10.167], [8.074, 7.434, 7.557], [4.642, 2.486, 6.131], [9.298, 1.867, 5.864], [9.106, 3.44, 5.427], [3.478, 1.199, 12.776], [2.879, 0.58, 6.039], [6.473, 0.612, 11.671], [1.66, 6.124, 11.587], [4.71, 0.629, 8.013], [7.489, 8.835, 5.443], [4.18, 1.817, 10.328], [4.408, 0.924, 6.423], [1.692, 7.642, 11.008], [2.947, 1.221, 11.226], [7.22, 0.104, 7.5], [4.379, 4.87, 12.28], [5.75, 8.758, 8.316], [9.016, 5.047, 7.538], [2.831, 7.26, 6.482], [1.774, 2.356, 11.128], [2.457, 10.254, 10.731], [1.318, 0.357, 6.419], [1.547, 7.996, 7.209], [1.531, 3.481, 9.951], [3.082, 5.847, 12.368], [1.457, 5.014, 10.421], [7.268, 7.373, 6.124], [4.265, 6.544, 6.806], [6.003, 7.624, 13.888], [5.257, 3.793, 6.818], [1.049, 0.831, 7.956], [6.91, 6.426, 13.321], [5.643, 7.14, 6.164], [7.098, 10.354, 5.888], [4.112, 3.655, 13.316], [4.126, 8.297, 10.343], [0.276, 7.023, 7.492], [9.145, 10.194, 11.014], [7.841, 5.817, 14.488], [0.182, 3.016, 9.211], [8.124, 0.929, 5.226], [8.012, 7.32, 10.601], [9.346, 9.983, 20.165], [0.511, 1.893, 23.343], [0.511, 7.148, 23.341], [5.764, 3.046, 23.765], [2.021, 7.171, 19.494], [7.612, 1.22, 16.42], [9.265, 8.297, 23.766], [9.262, 9.733, 22.237], [0.52, 0.842, 19.66], [5.182, 9.596, 15.835], [2.256, 8.295, 23.767], [7.511, 7.149, 23.346], [7.51, 0.643, 21.757], [4.01, 0.643, 21.754], [2.261, 4.482, 22.244], [5.762, 8.297, 23.774], [9.262, 5.855, 23.715], [5.769, 5.286, 19.912], [5.668, 2.172, 20.106], [3.239, 5.082, 17.834], [5.854, 9.015, 17.969], [2.427, 8.827, 18.469], [7.26, 1.161, 19.609], [9.523, 7.189, 19.795], [7.514, 3.37, 21.95], [4.011, 5.895, 21.759], [0.514, 5.886, 21.762], [3.78, 2.317, 17.878], [0.513, 3.36, 21.952], [4.011, 7.146, 23.346], [5.758, 0.605, 23.711], [2.26, 9.73, 22.236], [5.158, 1.764, 14.842], [0.511, 8.61, 21.943], [2.264, 5.853, 23.716], [5.763, 4.486, 22.24], [3.285, 8.874, 13.916], [4.054, 1.099, 19.695], [8.159, 10.314, 17.731], [5.761, 9.734, 22.242], [9.265, 4.484, 22.243], [7.632, 6.064, 19.607], [5.845, 10.05, 19.93], [9.215, 4.647, 20.062], [4.229, 0.946, 16.447], [2.284, 10.017, 20.159], [2.259, 3.042, 23.772], [9.262, 1.989, 19.709], [4.012, 3.368, 21.955], [6.936, 7.664, 16.656], [2.268, 4.66, 20.11], [3.889, 5.958, 19.509], [0.586, 9.781, 18.221], [9.26, 0.603, 23.71], [4.012, 8.617, 21.957], [0.51, 0.636, 21.758], [7.281, 7.968, 19.069], [2.478, 0.273, 15.853], [7.51, 5.896, 21.762], [9.711, 7.451, 17.053], [9.239, 8.766, 18.533], [9.262, 3.045, 23.77], [5.759, 5.855, 23.714], [0.312, 10.158, 14.86], [7.512, 1.899, 23.339], [0.5, 5.864, 19.723], [7.51, 8.617, 21.955], [2.26, 0.6, 23.708], [4.01, 1.895, 23.34], [9.296, 3.389, 18.197], [4.407, 7.723, 18.614], [3.876, 10.175, 18.134], [0.346, 5.895, 12.479], [5.755, 10.003, 12.596], [9.943, 6.496, 13.936], [9.221, 2.424, 16.269], [1.875, 8.958, 15.065], [8.115, 5.29, 17.737], [2.294, 3.42, 18.199], [8.038, 0.305, 14.71], [7.468, 2.578, 18.059], [1.986, 3.483, 16.242], [8.967, 8.078, 14.416], [9.306, 9.756, 13.938], [1.536, 5.772, 16.238], [0.626, 2.178, 18.005], [8.253, 6.574, 16.319], [5.957, 0.709, 17.577], [5.076, 9.117, 14.067], [0.507, 4.794, 18.023], [2.295, 8.008, 16.602], [2.254, 2.068, 19.809], [1.028, 7.396, 14.505], [0.774, 1.732, 15.876], [10.146, 5.358, 15.27]]}, "structure_after_r2SCAN": {"cell_angstrom": [10.5, 10.5, 29.0], "elements": "O O O O O O Si O O O O Si O Si O O O O O O Si Si O O O Si O O Si Si O O Si O O O Si Si O O O Si O Si O Si O O O O O Si Si Si O O Si Si O Si O Si O Si O O O Si O O O Si O Hf Hf O O Hf O Hf Hf O O Hf O O Hf O O O O O Hf Hf Hf O O O O O O Hf O Hf O O O Hf O Hf O Hf Hf Hf O O Hf O O O O O O Hf O O O O O O O O Hf O O O Hf Hf O O Hf Hf O O O O Ti O Ti O Ti O O O O Ti Ho O Ti O Ti O O O O Ho O", "tags": "01110010100100101010101110010100001011001011010001100111001001001101110112221122112222222111111122212222122211122111112121111222112112212122211111111111111111111111111", "positions_angstrom": [[5.513, 0.102, 5.54], [9.782, 0.546, 9.787], [9.162, 6.583, 9.722], [6.505, 7.068, 10.145], [1.048, 9.253, 6.303], [4.401, 6.578, 8.428], [4.32, 3.299, 9.608], [0.268, 1.223, 5.498], [5.941, 2.03, 12.217], [9.171, 1.807, 7.485], [7.974, 6.078, 5.37], [4.674, 2.132, 13.233], [6.774, 4.021, 6.349], [9.333, 6.546, 8.112], [8.128, 0.756, 11.772], [2.059, 8.61, 8.617], [10.214, 9.905, 12.246], [5.366, 3.629, 8.43], [8.417, 8.912, 10.568], [2.837, 3.448, 8.99], [5.22, 7.632, 9.344], [8.251, 4.642, 6.149], [4.677, 4.388, 10.742], [8.098, 6.778, 12.157], [5.975, 5.341, 12.816], [6.03, 10.327, 8.554], [4.247, 4.987, 6.386], [6.29, 0.252, 10.079], [10.263, 1.562, 8.637], [2.569, 8.707, 10.159], [8.074, 7.434, 7.557], [4.642, 2.486, 6.131], [9.298, 1.867, 5.864], [9.106, 3.44, 5.427], [3.457, 1.154, 12.718], [2.879, 0.58, 6.039], [6.532, 0.624, 11.654], [1.8, 6.115, 11.613], [4.71, 0.629, 8.013], [7.489, 8.835, 5.443], [4.167, 1.827, 10.308], [4.408, 0.924, 6.423], [1.717, 7.626, 11.018], [2.931, 1.203, 11.174], [7.22, 0.104, 7.5], [4.531, 4.875, 12.27], [5.75, 8.758, 8.316], [9.016, 5.047, 7.538], [2.831, 7.26, 6.482], [1.752, 2.331, 11.109], [2.444, 10.241, 10.686], [1.318, 0.357, 6.419], [1.547, 7.996, 7.209], [1.532, 3.478, 9.953], [3.286, 5.927, 12.296], [1.501, 4.997, 10.476], [7.268, 7.373, 6.124], [4.265, 6.544, 6.806], [6.202, 7.557, 13.97], [5.257, 3.793, 6.818], [1.049, 0.831, 7.956], [7.111, 6.352, 13.402], [5.643, 7.14, 6.164], [7.098, 10.354, 5.888], [4.082, 3.637, 13.216], [4.137, 8.3, 10.34], [0.276, 7.023, 7.492], [9.188, 10.263, 11.057], [8.124, 5.843, 14.566], [0.184, 3.027, 9.2], [8.124, 0.929, 5.226], [8.039, 7.339, 10.638], [9.852, 10.164, 20.285], [1.11, 2.04, 23.461], [1.111, 7.295, 23.459], [6.363, 3.193, 23.883], [2.617, 7.289, 19.643], [8.238, 1.313, 16.571], [9.864, 8.445, 23.884], [9.861, 9.88, 22.355], [1.141, 0.962, 19.765], [5.458, 9.556, 15.873], [2.855, 8.442, 23.885], [8.11, 7.296, 23.464], [8.11, 0.791, 21.875], [4.61, 0.791, 21.872], [2.86, 4.629, 22.362], [6.361, 8.444, 23.892], [9.861, 6.002, 23.833], [6.349, 5.422, 20.038], [6.306, 2.244, 20.169], [3.799, 5.153, 17.94], [6.38, 9.101, 18.04], [3.003, 8.921, 18.568], [7.973, 1.229, 19.785], [10.139, 7.303, 19.849], [8.114, 3.517, 22.068], [4.61, 6.042, 21.877], [1.114, 6.034, 21.88], [4.36, 2.37, 17.925], [1.112, 3.508, 22.07], [4.61, 7.293, 23.464], [6.358, 0.753, 23.829], [2.859, 9.878, 22.354], [5.099, 1.74, 14.724], [1.11, 8.758, 22.061], [2.863, 6.0, 23.834], [6.362, 4.633, 22.358], [3.527, 8.921, 14.017], [4.691, 1.203, 19.8], [8.692, 10.45, 17.936], [6.36, 9.881, 22.36], [9.864, 4.631, 22.361], [8.211, 6.188, 19.72], [6.459, 10.187, 19.98], [9.806, 4.786, 20.176], [4.671, 0.942, 16.474], [2.871, 10.135, 20.263], [2.858, 3.19, 23.89], [9.919, 2.156, 19.843], [4.611, 3.516, 22.073], [7.211, 7.663, 16.735], [2.853, 4.781, 20.236], [4.458, 6.058, 19.601], [1.133, 9.858, 18.381], [9.859, 0.75, 23.828], [4.611, 8.764, 22.075], [1.11, 0.784, 21.876], [7.846, 8.073, 19.144], [2.832, 0.216, 16.17], [8.109, 6.043, 21.88], [9.95, 7.686, 17.043], [9.805, 8.877, 18.658], [9.861, 3.192, 23.888], [6.359, 6.002, 23.832], [0.73, 10.215, 14.935], [8.111, 2.047, 23.457], [1.112, 5.959, 19.849], [8.11, 8.764, 22.073], [2.859, 0.748, 23.826], [4.609, 2.043, 23.458], [9.876, 3.516, 18.302], [4.951, 7.814, 18.703], [4.485, 10.256, 18.271], [0.596, 5.85, 12.644], [5.945, 9.992, 12.638], [10.334, 6.536, 14.136], [9.832, 2.549, 16.384], [2.233, 8.991, 15.261], [8.616, 5.37, 17.872], [2.91, 3.47, 18.27], [8.474, 0.38, 14.817], [8.077, 2.618, 18.203], [2.506, 3.571, 16.303], [9.311, 8.112, 14.412], [9.699, 9.814, 14.034], [2.011, 5.783, 16.324], [1.226, 2.259, 18.088], [8.586, 6.635, 16.416], [6.486, 0.752, 17.336], [5.334, 9.09, 14.129], [1.051, 4.93, 18.123], [2.672, 7.975, 16.781], [2.868, 2.196, 19.895], [1.411, 7.403, 14.661], [1.316, 1.823, 15.951], [10.492, 5.442, 15.518]]}, "notes_on_the_results": {"known_limit": "Where our DFT code holds a lanthanide's 4f shell in the core, it uses pslibrary's PAW files with an added f projector. That projector was set by agreement with VASP, so a repeat in VASP isn't wholly independent. "}, "run_times": ["melt and quench of 2 cells with the learned potential PET-MAD, 64 runs (167 atoms): 1,998 to 6,622 s each on 4 vCPUs (AMD EPYC, Intel Xeon).", "r²SCAN relaxation in our DFT code, 128 runs (167 atoms): 124 to 1,223 s each on 16 vCPUs (AMD EPYC, Intel Xeon).", "HSE06 single point in our DFT code, 4 runs (167 atoms): 518 to 1,206 s each on 16 vCPUs (AMD EPYC, Intel Xeon)."]}